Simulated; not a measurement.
{"formula": "Pd8Ag2Bi", "space_group": "C2/m", "property": "orbital make-up of the electronic states", "method": {"name": "r²SCAN, with Löwdin's projections of the states", "program": "our DFT code", "known_error": "In our tests on 61 crystals, our DFT code and VASP agreed within 0.05 eV on a centre and 1 point on a share nine times in ten, but another choice of orbitals often changes a share by 10 to 60% of itself, and typically moves a centre by 0.1 eV, or by 0.3 for an early metal's d and 0.7 for a metal's p."}, "notes": ["Our DFT code projects the states on free atoms' orbitals, made orthogonal by Löwdin's method, and our own script averages over energy, so counts and shares are approximate.", "A shell's centre is the mean energy of the middle 80% of its filled states, over all its element's atoms, and its marks are the means around their 10% and 90% points. Its count includes its share of the bonds, so a formally empty shell has one too.", "Energies are from the Fermi level, and states are counted down to −12 eV, or −17 for Bi 6s and Bi 6p. A shell may have gaps between its marks, so its centre is a mean and needn't be a level. Weight in a distant band can pull a mark far out, and the centre too.", "Densities of states are of both spins, and are converged to about 5%, except beside narrow peaks and in dips. Those at the Fermi level are averaged over about 0.1 eV, so beside a steep edge they take in its tail.", "The rest of the states lies in shells that aren't named, such as most elements' outer s, or in no orbital, as between the atoms. Most metals' empty p shells aren't projected on, so their neighbours' counts and shares take in part of that weight.", "These states are calculated without spin–orbit coupling, which would split Bi 6p."], "structure": {"cell": {"a": 14.377, "b": 4.081, "c": 6.214, "beta": 104.06}, "sites": [["Pd", "4i", 0.0908, 0, 0.4582], ["Pd", "4i", 0.1824, 0, 0.9097], ["Pd", "4i", 0.3607, 0, 0.8166], ["Pd", "4i", 0.4551, 0, 0.2777], ["Ag", "4i", 0.2734, 0, 0.3621], ["Bi", "2a", 0, 0, 0]], "relaxed_in": "r²SCAN", "starting_structure": "a calculated one from the Alexandria database"}, "values": {"filled_shells": {"Pd 4d": {"electrons_per_atom": 9.4, "centre_eV": -2.33, "lower_mark_eV": -4.4, "upper_mark_eV": -0.6}, "Ag 4d": {"electrons_per_atom": 9.8, "centre_eV": -4.25, "lower_mark_eV": -5.3, "upper_mark_eV": -2.1}, "Bi 6s": {"electrons_per_atom": 1.7, "centre_eV": -11.62, "lower_mark_eV": -12.4, "upper_mark_eV": -4.2}, "Bi 6p": {"electrons_per_atom": 2.9, "centre_eV": -4.57, "lower_mark_eV": -5.9, "upper_mark_eV": -1.5}}, "states_at_the_fermi_level_per_eV_per_atom": 0.44, "mean_states_per_eV_per_atom_in_ranges_from_the_fermi_level": {"−1.5 to 0 eV": 1.61, "−0.3 to 0 eV": 0.84, "0 to 0.3 eV": 0.42, "0 to 1.5 eV": 0.34}, "shares_at_the_fermi_level_percent": {"Pd 4d": 71, "Bi 6p": 8, "Ag 4d": 2, "Bi 6s": 2, "the rest": 17}, "states_at_the_fermi_level_per_eV_per_atom_of_its_element": {"Pd 4d": 0.43, "Ag 4d": 0.057, "Bi 6s": 0.088, "Bi 6p": 0.38}}, "ground_state": {"method": "r²SCAN", "program": "our DFT code", "energy_above_hull_meV_per_atom": 3, "magnetic_order": "none"}, "notes_on_the_results": {"notes": ["Within 1.5 eV of the Fermi level the density of states, per eV and atom and averaged over about 0.1 eV, is highest (2.02) at −1.25 eV. Within 1.5 eV of the Fermi level it is lowest (0.27) at the upper end of that range."]}, "run_times": {"this_property": ["Our DFT code, r²SCAN single point with density of states (11 atoms, 486 k-points, 3,179-point k-mesh for the density of states): 76 s on 16 vCPUs (AMD EPYC)."]}}